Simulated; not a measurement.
{"formula": "VB4O7", "space_group": "Cmcm", "property": "lattice thermal conductivity", "of": {"temperature_K": 300}, "method": {"name": "the phonons' Boltzmann equation with three-phonon, four-phonon and isotope scattering but none by spins, and wave-like tunnelling between branches, on forces from r²SCAN+U", "program": "The DFT code, phono3py 4.13 and FourPhonon 1.3, with our own scripts for the force constants", "known_error": "In our test of r²SCAN near 300 K on 44 crystals that are bonded in three dimensions, it lay typically 13% above single crystals' measured values and 50% above polycrystals', and one in ten was off by a factor of 2. None of those was a metal or a magnet, or held hydrogen."}, "notes": ["The conductivity is a mean over directions, for the perfect lattice as it is at 0 K, whether or not that survives to this temperature.", "The force constants were fitted to the forces in 30 randomly displaced supercells, with Born charges found by perturbation theory with PBEsol+U, on the crystal as relaxed in that, with a U of 2.4 eV on V.", "The strongest bonds set the cubic forces' share, which says little of a loosely held atom.", "The carriers' medians are weighted by the heat that each mode carries, and that of the free path needn't be the product of the other two. These medians follow whichever modes still carry the heat, so more scattering can raise them.", "Branches are counted from the lowest at each wavevector.", "The phonons' mesh has 294 wavevectors, and a listed mode's share of the heat is that of all its equivalent wavevectors together. The modes nearest Γ also stand for the longer waves that the mesh misses, so their shares, and those of the lowest frequencies, depend on the mesh.", "Tunnelling between branches is in the conductivity, and is left out of the shares of the heat and of the medians.", "The crystal is taken as perfectly ordered, and any mixing of its elements on one kind of site, as in a solid solution, would usually lower the conductivity, and greatly if their masses differ widely.", "An element's sites are numbered in the order in which the structure lists them.", "The heat capacity and the diffusivity too are the vibrations' alone.", "Wavevectors q are in the reciprocal axes of the conventional cell.", "The remaining notes are on the crystal's structure and ground state.", "In our tests on oxides, the gap in r²SCAN with a U missed measured ones by 0.5 eV on average, and was about as often too wide as too narrow.", "r²SCAN+U can choose the wrong magnetic order, or give one to a crystal that really has none."], "values": {"conductivity_W_per_m_K": 31, "conductivity_by_axis_W_per_m_K": {"a": 30, "b": 29, "c": 34}, "isotopically_pure_conductivity_W_per_m_K": 31, "conductivity_in_100_nm_grains_W_per_m_K": 15, "conductivity_by_axis_within_one_100_nm_grain_W_per_m_K": {"a": 14, "b": 12, "c": 18}, "frequency_below_which_heat_is_carried_in_100_nm_grains_cm-1": {"50%": 156, "90%": 429}, "percent_of_heat_by_the_lowest_three_branches_in_100_nm_grains": 61, "lattice_thermal_diffusivity_mm2_per_s": 11, "isochoric_heat_capacity_MJ_per_m3_K": 2.69, "heat_carriers": {"median_free_path_nm": 120, "median_speed_km_per_s": 5.5, "median_lifetime_ps": 19, "percent_of_heat_capacity_that_carries_half_the_heat": 0.74}, "frequency_below_which_heat_is_carried_cm-1": {"50%": 114, "90%": 295}, "percent_of_heat_by_frequency_cm-1": {"0 to 50": 7, "50 to 100": 34, "100 to 150": 28, "150 to 200": 13, "200 to 250": 6, "250 to 300": 3, "300 to 350": 3, "350 to 400": 2, "400 to 450": 1, "over 450": 4}, "percent_of_heat_by_branch": {"1": 30, "2": 28, "3": 21, "4": 1, "5": 1, "6": 1, "7 to 72": 16}, "modes_that_carry_the_most_heat": [{"branch": 2, "at": "q = (0, 1/7, 0)", "equivalent_wavevectors": 2, "frequency_cm-1": 47, "speed_km_per_s": 6.2, "lifetime_ps": 150, "percent_of_heat": 4.1}, {"branch": 3, "at": "q = (1/3, 0, 0)", "equivalent_wavevectors": 2, "frequency_cm-1": 110, "speed_km_per_s": 10, "lifetime_ps": 33, "percent_of_heat": 4.0}, {"branch": 1, "at": "q = (0, 0, 1/7)", "equivalent_wavevectors": 2, "frequency_cm-1": 57, "speed_km_per_s": 6.1, "lifetime_ps": 92, "percent_of_heat": 3.3}, {"branch": 3, "at": "q = (1/3, 1/7, 0)", "equivalent_wavevectors": 4, "frequency_cm-1": 124, "speed_km_per_s": 9.4, "lifetime_ps": 21, "percent_of_heat": 3.1}, {"branch": 2, "at": "q = (1/3, 1/7, 1/7)", "equivalent_wavevectors": 8, "frequency_cm-1": 92, "speed_km_per_s": 5.6, "lifetime_ps": 32, "percent_of_heat": 2.9}, {"branch": 3, "at": "q = (0, 1/7, 0)", "equivalent_wavevectors": 2, "frequency_cm-1": 66, "speed_km_per_s": 8.7, "lifetime_ps": 51, "percent_of_heat": 2.7}, {"branch": 1, "at": "q = (1/3, 1/7, 0)", "equivalent_wavevectors": 4, "frequency_cm-1": 67, "speed_km_per_s": 5.3, "lifetime_ps": 56, "percent_of_heat": 2.7}, {"branch": 1, "at": "q = (1/3, 1/7, 1/7)", "equivalent_wavevectors": 8, "frequency_cm-1": 87, "speed_km_per_s": 5.5, "lifetime_ps": 28, "percent_of_heat": 2.5}], "heat_capacity_weighted_anharmonic_linewidth_percent_of_frequency": 0.7, "cubic_forces_at_classical_thermal_displacements_percent_of_harmonic": 10, "four_phonon_percent_of_heat_carrying_phonons_scattering": 2, "tunnelling_percent_of_conductivity": 2}, "structure": {"cell": {"a": 10.969, "b": 6.434, "c": 5.266}, "sites": [["V", "4c", 0, 0.2393, 0.25], ["B", "8e", 0.2056, 0, 0], ["B", "8g", 0.1174, 0.6906, 0.25], ["O", "4c", 0, 0.5801, 0.25], ["O", "8g", 0.2193, 0.5249, 0.25], ["O", "16h", 0.131, 0.1824, 0.5269]], "relaxed_in": "r²SCAN+U (U = 1 eV on V)", "starting_structure": "a calculated one from the Alexandria database"}, "ground_state": {"method": "r²SCAN+U", "program": "dft", "energy_above_hull_meV_per_atom": 45, "magnetic_order": "antiferromagnetic"}, "notes_on_the_results": {"notes": ["The forces are those of the antiferromagnetic state that was calculated, at 0 K. Its spins then have less symmetry than the crystal, so the fit averages the force constants over their domains, and misses the harmonic forces by 0.4%. Heat that the spins carry is left out, and so is their scattering of phonons. That scattering would lower the lattice's part, above all where the spins are disordered. In our test at 300 K, MnF₂, MnO and MnTe, and NiO and Fe₂O₃ with a U, came out at 0.7 to 1.4 times their measured conductivities, but Cr₂O₃ at 3.4 times.", "The conductivity would be 3% higher without four-phonon scattering, and 1% lower in the relaxation-time approximation.", "Our own correction for the longest sound waves, which phono3py's mesh samples poorly, gives 18% of the conductivity.", "The grains' walls are taken to scatter every phonon. The conductivity in grains includes 0.67 W/(m K) of tunnelling, which was calculated again with the walls' scattering added to the modes' widths. The values by axis within one grain include tunnelling.", "By the fitted force constants, the lowest optical mode at Γ is 167 cm⁻¹, with 53% of its kinetic energy on O (38% on O3 and 13% on O2) and 41% on V; and the lowest mode of the waves that double the cell, at the zone-boundary point q = (1, 0, 0), is 136 cm⁻¹, moving the atoms mostly along b, with 76% of its kinetic energy on O (51% on O3 and 24% on O2) and 24% on B (14% on B1). A mode can be low because its atoms are heavy, so these shares needn't show which atom is held most loosely.", "A separate calculation of its harmonic spectrum, by frozen waves, found no imaginary mode at its own wavevectors."]}, "run_times": {"this_property": ["Drawing of randomly displaced supercells: 4 s on 4 vCPUs (AMD EPYC).", "r²SCAN+U single point, 34 runs (spin-polarised): from 15 s (144 atoms, 2 k-points) to 4.3 min (240 atoms, 4 k-points) on 16 vCPUs, summing to 33 min.", "PBEsol+U single point, 2 runs (48 atoms, spin-polarised): 13 s (32 k-points) and 16 s (108 k-points) on 16 vCPUs.", "PBEsol+U relaxation (48 atoms, 32 k-points, spin-polarised, 6 steps): 34 s on 16 vCPUs (Intel Xeon).", "PBEsol+U single point with band energies, 2 runs (48 atoms, 108 k-points, spin-polarised): 20 s (bands at 20 k-points) and 79 s (bands at 73 k-points) on 16 vCPUs.", "PBEsol+U DFPT permittivity and Born charges with their ground state (48 atoms, 48 k-points, further k-points of its own for the field's response, spin-polarised): 57 s on 16 vCPUs (AMD EPYC).", "phono3py and FourPhonon, phonon Boltzmann transport with three-phonon scattering and randomly sampled four-phonon processes, after a fit of force constants to given forces (24 atoms, 294 three-phonon q-points): 4.7 min on 16 vCPUs (AMD EPYC).", "Together these used 11 vCPU-hours."]}}